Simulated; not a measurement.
{"material": "amorphous Zr₀.₆Si₀.₄O₁.₄₅N₀.₃₆ on 4H-SiC", "family": "amorphous insulators on GaN and silicon carbide", "design": {"channel": "4H-SiC", "host": "Zr", "guest": "Si", "share": 0.4, "nitrogen": 0.2}, "what": "one cell of amorphous Zr₀.₆Si₀.₄O₁.₄₅N₀.₃₆", "formula": "Zr23N14O55Si15", "method": "Quenched from the melt with the learned potential PET-MAD, which also gave the vibrations, and relaxed with its cell in r²SCAN (our DFT code). The gap with vibrations is from one snapshot, so its difference from the gap at rest is noisy. A gap is at Γ. It passes over one filled level for every 20 anions, and up to as many empty ones that are spread over fewer than ten atoms. The optical permittivity is from r²SCAN in VASP.", "check_against_measurements": {"summary": "Barriers for holes were compared with 18 photoemission values from three groups, mostly of simple oxides on GaN. A change of insulator within one group's values was 0.63 eV off, against 1.03 eV for predicting no change, but among the metal oxides alone it was hardly better than predicting no change. Barriers for electrons failed the same check (1.6 eV off, no better than no change), and oxynitrides, the interface's own dipole and the other properties are unchecked.", "properties": {"barrier for holes": {"bar": "missed, with an error in a change of 0.63 eV, where 0.5 was allowed and predicting no change gives 1.03", "least_change_taken_as_resolved": "0.65 eV"}}, "failed": {"barrier for electrons": "an error in a change of 1.63 eV, against a bar of 0.50 and 1.60 for predicting no change"}}, "known_limit": "Against 12 measured cases on GaN and SiC, ten of this method's conduction edges were within about 0.8 eV, as often high as low. MgO's was about 3 eV too low, and that of an oxide of Al and Ti 1.5 eV too high. So a change in the barrier for electrons between insulators was no better than predicting none.", "caveats": ["By our own rule, a cell is partly crystallised if its cations' strongest Bragg peak is over half a perfect crystal's. Glassy ones have 0.15 to 0.4 of it, and some lie between.", "The hybrid's gaps of these glasses can miss those of real films by about 2 eV either way. Silica's is 9.9 eV against a measured 8.9 (Afanas'ev and Stesmans, 2000), and MgO's barriers on GaN are 2.3 eV for holes and 0.1 for electrons, against a measured 1.2 and 2.8 (Supardan and colleagues, 2019)."], "quench_ps": 14.4, "partly_crystallised": false, "density_g_cm3": 4.007, "optical_permittivity_zz": 3.785, "gap_ev": {"r2scan": 3.752, "hse06": 4.684, "dielectric_dependent_pbe0": 5.562, "dielectric_dependent_pbe0_with_vibrations": 5.308}, "cations": {"Si": {"anions_around": 4.0, "median_bond_angstrom": 1.65}, "Zr": {"anions_around": 5.87, "median_bond_angstrom": 2.129}}, "largest_force_left_ev_angstrom": 0.028, "structure_from_learned_potential": {"lattice_angstrom": [[11.404, 0.0, 0.0], [0.0, 11.404, 0.0], [0.0, 0.0, 11.404]], "sites_fractional": [["Zr", 0.0607, 0.572, 0.4475], ["Zr", 0.0922, 0.0771, 0.003], ["Si", 0.8697, 0.1035, 0.219], ["O", 0.2631, 0.8244, 0.2926], ["O", 0.6872, 0.5992, 0.512], ["Zr", 0.1795, 0.1372, 0.6621], ["O", 0.1547, 0.0585, 0.8241], ["Zr", 0.2001, 0.3938, 0.0956], ["N", 0.4233, 0.6289, 0.9362], ["O", 0.8474, 0.2369, 0.5053], ["O", 0.726, 0.8119, 0.3835], ["Zr", 0.1795, 0.7099, 0.1728], ["O", 0.8979, 0.6188, 0.9181], ["Zr", 0.501, 0.5607, 0.5419], ["N", 0.0153, 0.9188, 0.923], ["O", 0.5223, 0.4084, 0.4729], ["O", 0.929, 0.4348, 0.3925], ["O", 0.1383, 0.5923, 0.2997], ["O", 0.347, 0.7936, 0.0864], ["Zr", 0.5827, 0.2556, 0.4122], ["O", 0.2119, 0.0063, 0.0967], ["Si", 0.6158, 0.4189, 0.7885], ["N", 0.553, 0.4038, 0.9206], ["N", 0.117, 0.7101, 0.9992], ["O", 0.3844, 0.2335, 0.0826], ["Zr", 0.6053, 0.3452, 0.0917], ["Zr", 0.8941, 0.8282, 0.3324], ["Zr", 0.6284, 0.8712, 0.7937], ["O", 0.731, 0.7174, 0.7666], ["Si", 0.275, 0.293, 0.8704], ["Si", 0.4647, 0.7369, 0.028], ["O", 0.5539, 0.8337, 0.9649], ["O", 0.4542, 0.0204, 0.0442], ["N", 0.5252, 0.2701, 0.2528], ["O", 0.794, 0.114, 0.6893], ["O", 0.5488, 0.7001, 0.14], ["Si", 0.4432, 0.4853, 0.9751], ["O", 0.4781, 0.466, 0.1136], ["O", 0.8945, 0.2329, 0.2735], ["Zr", 0.5767, 0.9072, 0.4084], ["Si", 0.1174, 0.9182, 0.818], ["O", 0.6995, 0.891, 0.6166], ["O", 0.7473, 0.6037, 0.207], ["O", 0.175, 0.2435, 0.9681], ["Si", 0.6867, 0.6871, 0.1103], ["Si", 0.1341, 0.4303, 0.7045], ["O", 0.8828, 0.0137, 0.3295], ["Si", 0.451, 0.151, 0.9875], ["O", 0.4997, 0.7462, 0.4696], ["N", 0.7574, 0.4723, 0.8028], ["Si", 0.025, 0.8122, 0.5863], ["O", 0.4692, 0.8313, 0.7487], ["O", 0.0167, 0.1722, 0.6448], ["O", 0.1838, 0.5504, 0.7612], ["O", 0.9492, 0.7114, 0.6546], ["Zr", 0.9613, 0.772, 0.0107], ["Zr", 0.8943, 0.2773, 0.6955], ["O", 0.7706, 0.3859, 0.0684], ["O", 0.1166, 0.7442, 0.4976], ["O", 0.2894, 0.8145, 0.6169], ["N", 0.8621, 0.2444, 0.8712], ["O", 0.0076, 0.3988, 0.7706], ["O", 0.5756, 0.0461, 0.7611], ["Zr", 0.2414, 0.616, 0.9117], ["O", 0.967, 0.0898, 0.119], ["Zr", 0.7213, 0.1414, 0.8501], ["Si", 0.7668, 0.6102, 0.8583], ["N", 0.2252, 0.3061, 0.7278], ["O", 0.5959, 0.1755, 0.9923], ["O", 0.2708, 0.3303, 0.2441], ["O", 0.7423, 0.0804, 0.1605], ["O", 0.537, 0.9259, 0.2348], ["Zr", 0.318, 0.7617, 0.4598], ["O", 0.0815, 0.9051, 0.6797], ["Si", 0.3462, 0.0843, 0.4386], ["Si", 0.3804, 0.2405, 0.229], ["O", 0.247, 0.5625, 0.0986], ["Si", 0.3416, 0.8837, 0.7243], ["N", 0.9016, 0.6623, 0.419], ["Zr", 0.3485, 0.9527, 0.1926], ["O", 0.3438, 0.0245, 0.6932], ["N", 0.6502, 0.072, 0.4472], ["N", 0.3895, 0.1947, 0.8604], ["O", 0.003, 0.7869, 0.1901], ["Zr", 0.7917, 0.7412, 0.5741], ["O", 0.7278, 0.364, 0.3613], ["O", 0.2183, 0.0966, 0.4972], ["Zr", 0.8953, 0.4082, 0.9486], ["O", 0.3991, 0.9499, 0.4465], ["O", 0.6887, 0.6336, 0.978], ["O", 0.1028, 0.4486, 0.5678], ["N", 0.3485, 0.1102, 0.293], ["Zr", 0.4714, 0.1622, 0.701], ["O", 0.756, 0.8155, 0.114], ["N", 0.305, 0.4251, 0.9368], ["Si", 0.8597, 0.3104, 0.3844], ["O", 0.2462, 0.849, 0.831], ["O", 0.3336, 0.593, 0.4972], ["Zr", 0.6363, 0.9643, 0.0836], ["O", 0.434, 0.1751, 0.517], ["O", 0.0328, 0.418, 0.0563], ["N", 0.9169, 0.8841, 0.5107], ["Zr", 0.804, 0.0417, 0.5256], ["O", 0.7242, 0.9744, 0.9169], ["O", 0.62, 0.2787, 0.7354], ["Zr", 0.7762, 0.5489, 0.368], ["O", 0.5345, 0.5008, 0.703]]}, "structure_after_r2scan": {"lattice_angstrom": [[11.663, -0.155, 0.068], [-0.155, 11.264, 0.109], [0.068, 0.109, 11.346]], "sites_fractional": [["Zr", 0.05, 0.5736, 0.4494], ["Zr", 0.0949, 0.0724, 0.0041], ["Si", 0.8691, 0.1082, 0.213], ["O", 0.2661, 0.8209, 0.2922], ["O", 0.686, 0.6039, 0.5167], ["Zr", 0.1898, 0.1366, 0.6662], ["O", 0.1667, 0.0516, 0.8272], ["Zr", 0.1946, 0.3931, 0.0929], ["N", 0.4235, 0.6327, 0.9352], ["O", 0.8722, 0.2254, 0.5011], ["O", 0.7274, 0.8275, 0.3949], ["Zr", 0.1771, 0.7081, 0.1746], ["O", 0.8921, 0.6174, 0.9223], ["Zr", 0.5008, 0.5626, 0.5389], ["N", 0.0204, 0.9149, 0.9235], ["O", 0.5321, 0.4146, 0.4649], ["O", 0.9262, 0.4366, 0.3944], ["O", 0.1319, 0.5898, 0.3023], ["O", 0.3457, 0.7936, 0.0833], ["Zr", 0.5792, 0.2543, 0.409], ["O", 0.2084, 0.9997, 0.1015], ["Si", 0.6143, 0.4214, 0.7868], ["N", 0.5468, 0.4053, 0.9177], ["N", 0.1142, 0.7053, 0.0013], ["O", 0.3889, 0.2333, 0.0786], ["Zr", 0.6032, 0.3503, 0.0869], ["Zr", 0.8914, 0.8319, 0.3321], ["Zr", 0.6283, 0.8712, 0.7947], ["O", 0.7325, 0.7208, 0.7728], ["Si", 0.2772, 0.2955, 0.8691], ["Si", 0.4628, 0.7386, 0.0298], ["O", 0.554, 0.837, 0.9671], ["O", 0.4509, 0.0198, 0.0394], ["N", 0.5244, 0.274, 0.2484], ["O", 0.7923, 0.1185, 0.6842], ["O", 0.5417, 0.7016, 0.1437], ["Si", 0.4415, 0.4874, 0.9735], ["O", 0.4784, 0.4694, 0.1113], ["O", 0.8946, 0.2405, 0.2638], ["Zr", 0.5744, 0.9094, 0.4045], ["Si", 0.1232, 0.911, 0.8198], ["O", 0.7062, 0.8929, 0.6224], ["O", 0.7298, 0.6028, 0.2175], ["O", 0.1797, 0.2401, 0.9686], ["Si", 0.6778, 0.6902, 0.1179], ["Si", 0.1334, 0.4343, 0.7074], ["O", 0.8772, 0.0184, 0.3267], ["Si", 0.4512, 0.1528, 0.982], ["O", 0.4978, 0.7466, 0.4665], ["N", 0.7514, 0.4759, 0.8065], ["Si", 0.0255, 0.8107, 0.5859], ["O", 0.4704, 0.8293, 0.7492], ["O", 0.0273, 0.1537, 0.6585], ["O", 0.1833, 0.5553, 0.7644], ["O", 0.9481, 0.7045, 0.6516], ["Zr", 0.9637, 0.7656, 0.0141], ["Zr", 0.9123, 0.2652, 0.691], ["O", 0.7681, 0.3884, 0.0638], ["O", 0.1151, 0.7443, 0.4967], ["O", 0.2928, 0.8036, 0.6198], ["N", 0.8631, 0.2434, 0.8671], ["O", 0.0083, 0.3999, 0.7724], ["O", 0.5754, 0.0454, 0.7595], ["Zr", 0.2446, 0.6237, 0.9118], ["O", 0.9684, 0.0899, 0.1166], ["Zr", 0.719, 0.1479, 0.8444], ["Si", 0.7625, 0.6114, 0.8657], ["N", 0.2219, 0.311, 0.7292], ["O", 0.5937, 0.1765, 0.9877], ["O", 0.2725, 0.3295, 0.2376], ["O", 0.7446, 0.0868, 0.1537], ["O", 0.5353, 0.9312, 0.233], ["Zr", 0.3179, 0.7569, 0.46], ["O", 0.0879, 0.8962, 0.6821], ["Si", 0.3466, 0.0835, 0.4388], ["Si", 0.3815, 0.2438, 0.2246], ["O", 0.2449, 0.564, 0.0985], ["Si", 0.3449, 0.8768, 0.7244], ["N", 0.8933, 0.663, 0.4172], ["Zr", 0.3475, 0.9542, 0.1895], ["O", 0.3472, 0.0195, 0.6926], ["N", 0.6489, 0.0763, 0.4487], ["N", 0.3892, 0.1979, 0.8543], ["O", 0.0009, 0.786, 0.1921], ["Zr", 0.7932, 0.7417, 0.5784], ["O", 0.7329, 0.3521, 0.3736], ["O", 0.2221, 0.0951, 0.4997], ["Zr", 0.8946, 0.4082, 0.9439], ["O", 0.4001, 0.9501, 0.4489], ["O", 0.6869, 0.6367, 0.986], ["O", 0.0991, 0.4509, 0.5702], ["N", 0.3502, 0.1107, 0.2922], ["Zr", 0.4755, 0.1605, 0.6982], ["O", 0.7461, 0.8207, 0.1228], ["N", 0.3049, 0.4277, 0.9374], ["Si", 0.8651, 0.3065, 0.3832], ["O", 0.2482, 0.8395, 0.8327], ["O", 0.3362, 0.5877, 0.4957], ["Zr", 0.6344, 0.9703, 0.0814], ["O", 0.4327, 0.1779, 0.5157], ["O", 0.0319, 0.4146, 0.0503], ["N", 0.922, 0.8852, 0.5109], ["Zr", 0.8012, 0.0378, 0.5226], ["O", 0.7219, 0.9788, 0.9137], ["O", 0.6169, 0.2806, 0.7341], ["Zr", 0.7691, 0.5432, 0.3756], ["O", 0.535, 0.5018, 0.6999]]}, "run_times": ["r²SCAN and HSE06 on the channel's crystal in our DFT code (8 atoms): 8 s on 16 vCPUs (Intel Xeon).", "melt, quench and vibrations of the glass with PET-MAD, 6 runs (107 atoms): 1,816 to 1,917 s each on 4 vCPUs (AMD EPYC).", "r²SCAN relaxation of the glass in our DFT code, 6 runs (107 atoms): 194 to 818 s each on 16 vCPUs (Intel Xeon).", "levels of the glass in our DFT code, once with HSE06 and twice with dielectric-dependent PBE0, 6 runs (107 atoms): 293 to 1,226 s each on 16 vCPUs (Intel Xeon).", "melt and quench of the insulator on the channel with PET-MAD, 10 runs (278 atoms): 1,260 to 1,897 s each on 16 vCPUs (AMD EPYC).", "r²SCAN relaxation of the stack in our DFT code, 10 runs (374 atoms): 201 to 649 s each on 16 vCPUs (Intel Xeon)."]}